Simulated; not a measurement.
{"formula": "C5H5Ag2Cl2NS", "space_group": "P2_1/c", "property": "band gap under pressure", "method": {"name": "r²SCAN+rVV10, from cells of slightly less and more volume with the shape and atoms relaxed, at 0 K", "program": "dft", "known_error": "In our tests of r²SCAN on nine mostly stiff crystals without moments, the gap's dE/d ln V was on average 1.0 eV from the measured one and its dE/dP 7 meV per GPa, though a soft crystal's error per GPa can be many times that."}, "notes": ["Its molecules, chains or layers are only weakly bound to one another, so the modulus, and any slope per GPa, is rough.", "The remaining notes are on the crystal's structure and ground state.", "r²SCAN+rVV10 puts Cu's and Ag's filled d levels too high, so such a compound's gap is typically 0.6 to 1.1 eV too narrow, and can close."], "values": {"gap_slope_with_pressure_meV_per_GPa": -58.9, "gap_slope_with_log_volume_eV": 1.35, "least_direct_gap_slope_with_log_volume_eV": 1.49, "hydrostatic_bulk_modulus_GPa": 22.9}, "structure": {"cell": {"a": 4.169, "b": 10.313, "c": 19.041, "beta": 91.55}, "sites": [["Ag", "4e", 0.212, 0.1479, 0.4797], ["Ag", "4e", 0.2488, 0.6334, 0.5402], ["C", "4e", 0.0069, 0.6271, 0.2454], ["C", "4e", 0.027, 0.1782, 0.1317], ["C", "4e", 0.1184, 0.102, 0.1903], ["C", "4e", 0.1878, 0.7188, 0.8578], ["C", "4e", 0.3083, 0.699, 0.7924], ["N", "4e", 0.2193, 0.7241, 0.2382], ["H", "4e", 0.0516, 0.073, 0.302], ["H", "4e", 0.2632, 0.6558, 0.9006], ["H", "4e", 0.2881, 0.0235, 0.1841], ["H", "4e", 0.319, 0.7419, 0.1904], ["H", "4e", 0.4818, 0.6241, 0.7813], ["S", "4e", 0.1828, 0.1433, 0.0506], ["Cl", "4e", 0.2969, 0.5387, 0.0832], ["Cl", "4e", 0.3195, 0.1459, 0.8679]], "relaxed_in": "r²SCAN+rVV10", "starting_structure": "a measured one from the Crystallography Open Database"}, "ground_state": {"method": "r²SCAN+rVV10", "program": "dft", "energy_above_hull_meV_per_atom": 170, "band_gap_eV": 2.02, "magnetic_order": "none"}, "notes_on_the_results": {"notes": ["With 2% less and more volume (steps of 0.02 in ln V), and the shape and atoms relaxed, the pressure changes by +0.49 and −0.43 GPa, which is a bulk modulus of 22.9 GPa. Each 1% of volume changes a by 0.39%, b by 0.41% and c by 0.19%, and the angles too.", "The r²SCAN+rVV10 gap changes by −29 meV when squeezed and by +25 meV when stretched, so dE/d ln V is 1.35 eV and dE/dP is −58.9 meV per GPa.", "The least direct gap changes by −30 meV when squeezed and by +29 meV when stretched, so its dE/d ln V is 1.49 eV and its dE/dP is −64.9 meV per GPa."]}, "run_times": {"this_property": ["r²SCAN+rVV10 relaxation in a fixed cell, 7 runs (64 atoms, 48 k-points): from 29 s (1 step) to 3.0 min (7 steps) on 16 vCPUs (Intel Xeon), summing to 14 min.", "r²SCAN+rVV10 single point with band energies, 3 runs (64 atoms, 12 k-points): from 25 s to 42 s (both of those: bands at 24 k-points) on 16 vCPUs (Intel Xeon), summing to 1.7 min.", "Together these used 4.1 vCPU-hours."]}}